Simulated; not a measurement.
{"formula": "RbCuZrS3", "space_group": "Cmcm", "property": "relaxed structure and ground state", "method": {"name": "AM05", "program": "VASP 6.6.1", "in_general": "The crystal is relaxed with density functional theory in VASP, a plane-wave PAW code, using AM05, a GGA functional, with spin. DFT starts from a learned potential's guess (PET-MAD or PET-OMat) where that lies near the starting structure, and from the starting structure too where the guess goes far. A few collinear magnetic orders are tried wherever a moment survives, and the relaxation keeps the starting symmetry unless such an order lowers it. All this is at 0 K, for perfectly ordered crystals, without zero-point energy, spin–orbit coupling, a Hubbard U or long-range dispersion forces. VASP gives the energies, forces and stresses, and our own optimiser moves the atoms and the cell, with the stress corrected for the finite cutoff."}, "values": {"volume_Å3_per_atom": 22.33, "density_g_per_cm3": 4.17, "band_gap_eV": 0.55, "least_direct_gap_eV": 0.55, "magnetic_order": "none"}, "structure": {"cell": {"a": 3.729, "b": 14.816, "c": 9.701}, "sites": [["Rb", "4c", 0, 0.2553, 0.25], ["Cu", "4c", 0, 0.5306, 0.25], ["Zr", "4a", 0, 0, 0], ["S", "4c", 0, 0.939, 0.25], ["S", "8f", 0, 0.3854, 0.5545]], "relaxed_in": "AM05", "starting_structure": "a calculated one from the Alexandria database", "before_relaxation": {"space_group": "Cmcm", "cell": {"a": 3.785, "b": 14.941, "c": 9.861}, "sites": [["Rb", "4c", 0, 0.2562, 0.25], ["Cu", "4c", 0, 0.5328, 0.25], ["Zr", "4a", 0, 0, 0], ["S", "4c", 0, 0.94, 0.25], ["S", "8f", 0, 0.385, 0.5535]]}}, "notes_on_the_results": {"notes": ["Relaxed RbCuZrS₃: space group Cmcm, 12 atoms in the primitive cell, 22.33 Å³ per atom, 4.17 g/cm³", "Neighbours: Rb has 8 S (2 at 3.30, 4 at 3.38 and 2 at 3.53 Å). Cu has 4 S (2 at 2.27 and 2 at 2.31 Å) and 4 Zr at 3.09 Å [CuS₄ tetrahedron]. Zr has 6 S (4 at 2.58 and 2 at 2.59 Å) and 4 Cu at 3.09 Å [ZrS₆ octahedron]. S1 has 2 Cu at 2.31 Å (108° apart), 2 Zr at 2.59 Å and 2 Rb at 3.30 Å. S2 has 1 Cu at 2.27 Å, 2 Zr at 2.58 Å and 3 Rb (2 at 3.38 and 1 at 3.53 Å). The shortest Rb–Rb distance is 3.73 Å, Cu–Cu 3.73 Å, Zr–Zr 3.73 Å and Rb–Cu 3.82 Å.", "Elemental Zr couldn't be calculated in AM05, so there is no formation energy.", "Elemental S couldn't be calculated in AM05, so there is no formation energy.", "Magnetism: no moments survive from a start with parallel spins.", "Band gap (AM05): 0.55 eV, direct, at Γ."]}, "run_times": {"this_calculation": ["The learned potential PET-MAD, first guess at the structure, which DFT may not use (12 atoms): 14 s on 4 vCPUs (Intel Xeon).", "VASP, AM05 single point, 2 runs (12 atoms): 79 s (80 k-points) and 80 s (20 k-points, spin-polarised, light settings) on 16 vCPUs.", "The learned potential PET-OMat, finite-difference Hessian to precondition DFT's relaxation (12 atoms): 8 s on 4 vCPUs (AMD EPYC).", "VASP, AM05 relaxation (12 atoms, 48 k-points, 3 steps): 2.1 min on 16 vCPUs (Intel Xeon).", "VASP, AM05 single point with band energies (12 atoms, 80 k-points, bands at 122 k-points): 3.0 min on 16 vCPUs (AMD EPYC).", "Together these used 2.1 vCPU-hours."]}}